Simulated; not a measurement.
{"formula": "YTiAu6", "space_group": "Pmm2", "property": "magnetic moments under pressure", "method": {"name": "r²SCAN, from cells of slightly less and more volume with the shape and atoms relaxed, at 0 K", "program": "dft", "known_error": "In our tests of r²SCAN on three strongly magnetic metals, the net moment's fall with pressure was within 12% of the measured one in two of them, but three times too small in YFe₂, and in 29 crystals whose d ln m/d ln V was 1 or more, another meta-GGA found no magnetic order in half, and typically differed by a factor of two in the rest."}, "notes": ["The values leave out spin–orbit coupling.", "The remaining notes are on the crystal's structure and ground state.", "r²SCAN can give a metal moments that are too large, or that the real one lacks, and can choose the wrong order."], "caution": "The crystal's structure or ground state is in some doubt; see the notes after the results.", "structure": {"cell": {"a": 4.826, "b": 6.134, "c": 4.962}, "sites": [["Y", "1a", 0, 0, 0], ["Ti", "1d", 0.5, 0.5, 0.3201], ["Au", "1b", 0, 0.5, 0.0129], ["Au", "1c", 0.5, 0, 0.3452], ["Au", "2g", 0, 0.2679, 0.4983], ["Au", "2h", 0.5, 0.2654, 0.8296]], "relaxed_in": "r²SCAN", "starting_structure": "a calculated one from the Open Quantum Materials Database"}, "values": {"log_moment_slope_with_log_volume": 4.78, "hydrostatic_bulk_modulus_GPa": 129}, "ground_state": {"method": "r²SCAN", "program": "dft", "energy_above_hull_meV_per_atom": 30, "magnetic_order": "antiferromagnetic", "kind_of_order_is_decided_in_this_method": false}, "notes_on_the_results": {"notes": ["With 2% less and more volume (steps of 0.02 in ln V), and the shape and atoms relaxed, in the same magnetic order, the pressure changes by +2.73 and −2.44 GPa, which is a bulk modulus of 129 GPa. Each 1% of volume changes a by 0.26%, b by 0.54% and c by 0.20%.", "The integral of the spin density's size, which is 0.11 μB per atom, changes by −9.45% when squeezed and by +9.66% when stretched, so d ln m/d ln V is 4.78.", "The remaining notes are on the crystal's structure and ground state.", "The magnetic order is undecided, since the lowest states are too close to rank with confidence."]}, "run_times": {"this_property": ["r²SCAN relaxation in a fixed cell, 6 runs (16 atoms, 288 k-points, spin-polarised): from 60 s (2 steps) to 2.2 min (4 steps) on 16 vCPUs (AMD EPYC), summing to 9.5 min."]}}